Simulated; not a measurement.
{"formula": "Mg2Pt4Ga3", "space_group": "Cmce", "property": "plasma frequency and Fermi velocity", "method": {"name": "r²SCAN", "program": "The DFT code and BoltzTraP2 26.3.1", "known_error": "In our tests on 28 metals, its plasma frequencies missed the measured ones by 13% in the median and were mostly too high, most of all in the magnets Fe and FeSn, at 1.7 and 2.6 times the measured."}, "notes": ["BoltzTraP2 interpolated the bands from 847 irreducible k-points. The sums over the Fermi surface are at 300 K, without spin–orbit coupling. The plasma frequency is Drude's, unscreened. All electrons are taken to have one mean free path λ, which isn't calculated. Correlations that make electrons heavier are left out."], "values": {"plasma_frequency_eV": 4.13, "rms_fermi_velocity_1e5_m_per_s": 5.95, "resistivity_times_mean_free_path_1e-16_ohm_m2": 18.5, "lowest_plasma_frequency_eV": 3.55, "highest_plasma_frequency_eV": 4.84, "resistivity_times_mean_free_path_along_best_axis_1e-16_ohm_m2": 13.7, "resistivity_times_mean_free_path_along_worst_axis_1e-16_ohm_m2": 23.5}, "structure": {"cell": {"a": 5.567, "b": 14.95, "c": 7.148}, "sites": [["Mg", "8f", 0, 0.0943, 0.4046], ["Pt", "8e", 0.25, 0.4351, 0.25], ["Pt", "8f", 0, 0.1731, 0.0343], ["Ga", "4a", 0, 0, 0], ["Ga", "8e", 0.25, 0.2646, 0.25]], "relaxed_in": "r²SCAN", "starting_structure": "a calculated one from the Alexandria database"}, "ground_state": {"method": "r²SCAN", "program": "dft", "energy_above_hull_meV_per_atom": 21, "magnetic_order": "none"}, "notes_on_the_results": {"notes": ["The plasma frequency is 4.84 eV along c, 3.89 along b and 3.55 along a, with a root mean square of 4.13. On their own k-mesh, these sums have 0.30 states per eV and atom at the Fermi level.", "The resistivity times λ is 13.7 × 10⁻¹⁶ Ω m² along c, 21.4 along b and 23.5 along a, with a harmonic mean of 18.5."]}, "run_times": {"this_property": ["r²SCAN single point with band energies, 7 runs (18 atoms, 160 k-points): from 13 s (bands at 60 k-points) to 69 s (bands at 320 k-points) on 16 vCPUs, summing to 4.8 min.", "BoltzTraP2, band interpolation and Boltzmann transport, 4 runs (18 atoms): from 4 s (7 bands, 60 irreducible k-points) to 7 s (8 bands, 847 irreducible k-points) on 4 vCPUs (AMD EPYC), summing to 23 s.", "Together these used 79 vCPU-minutes."]}}